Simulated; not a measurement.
{"formula": "Ba2Mg12In7", "space_group": "P-3", "property": "relaxed structure and formation energy", "method": {"name": "r²SCAN", "program": "dft", "known_error": "On alloys and other crystals with few anions or none in our tests, it missed measured formation enthalpies by 0.05 eV per atom and volumes by 1.5% on average. Its competing phases and elements may have used any of our builds. Put on one zero, their energies agreed within 0.13 meV per atom in nine of ten, but about one magnetic run in fifty ended in another state."}, "notes": ["A learned potential took the relaxation's first steps, and DFT finished it. No distortion of lower symmetry was looked for, except any that an order of spins or orbitals brings, so the crystal may be unstable against one.", "The hull is built from a list of measured and predicted phases of these elements, in the same method. Most of those were relaxed by a learned potential and then loosely by DFT, which in a few left the potential's cell as it was.", "The states at the Fermi level are averaged over about 0.1 eV.", "A label such as Mg1 counts that element's sites, in the structure's order.", "The formation energy is relative to bcc Ba, hcp Mg and tetragonal In.", "Our list of phases has no other structure of this formula, so none was compared."], "caution": "Some of these results are doubtful; see the notes after them.", "values": {"formation_energy_eV_per_atom": -0.236, "energy_above_hull_meV_per_atom": 35, "cohesive_energy_eV_per_atom": 2.21, "band_gap_eV": 0.0, "states_at_fermi_level_per_eV_per_atom": 0.46, "unenhanced_sommerfeld_coefficient_mJ_per_K2_per_mol_of_atoms": 1.08, "density_g_per_cm3": 4.06, "volume_Å3_per_atom": 26.71, "magnetic_order": "none", "dimensions_of_bonding": 3, "is_polar": false, "nearest_neighbours_Å": {"Mg–In": 2.95, "Ba–In": 3.65}, "neighbours": {"Ba": "6 In (3 at 3.65 and 3 at 3.66 Å) and 12 Mg at 3.89 to 4.07 Å", "Mg1": "4 In (1 at 2.96 and 3 at 2.97 Å), 5 Mg at 3.18 to 3.40 Å and 3 Ba (1 at 3.89, 1 at 3.91 and 1 at 4.03 Å) [distorted cuboctahedron]", "Mg2": "4 In at 2.95 to 3.02 Å, 7 Mg at 3.18 to 3.61 Å and 1 Ba at 4.07 Å", "In1": "6 Mg at 2.96 Å", "In2": "7 Mg at 2.95 to 3.02 Å and 2 Ba at 3.65 and 3.66 Å"}, "lowest_mixture_of_other_formulas": [{"formula": "Ba3Mg20In14", "space_group": "Pm-3m", "share_of_atoms": 0.661, "formation_energy_eV_per_atom": -0.278, "structure_is_by_analogy": true}, {"formula": "BaMg2In2", "space_group": "I4/mmm", "share_of_atoms": 0.208, "formation_energy_eV_per_atom": -0.421, "structure_is_from": "the Materials Project"}, {"formula": "Mg", "share_of_atoms": 0.131}], "energy_above_that_mixture_meV_per_atom": 35}, "structure": {"cell": {"a": 11.744, "c": 4.695}, "sites": [["Ba", "2d", "1/3", "2/3", 0.2463], ["Mg", "6g", 0.0476, 0.4285, 0.7489], ["Mg", "6g", 0.1194, 0.2665, 0.2527], ["In", "1a", 0, 0, 0], ["In", "6g", 0.1188, 0.709, 0.7488]], "relaxed_in": "r²SCAN", "before_relaxation": {"source": "a calculated one from the Alexandria database", "space_group": "P-3", "cell": {"a": 11.792, "c": 4.723}, "sites": [["Ba", "2d", "1/3", "2/3", 0.2472], ["Mg", "6g", 0.0454, 0.4288, 0.7486], ["Mg", "6g", 0.1184, 0.2671, 0.2575], ["In", "1a", 0, 0, 0], ["In", "6g", 0.1221, 0.7105, 0.7516]]}}, "notes_on_the_results": {"notes": ["In a separate calculation of its elastic constants at 0 K, a strain lowered the structure's energy, so it came out mechanically unstable. These values are for it undistorted.", "The relaxed crystal is itself among the listed phases, one from Alexandria.", "No moments survive from a start with parallel spins."]}, "run_times": {"relaxation_and_ground_state": ["The learned potential PET-MAD, first guess at the structure, which DFT may not use (21 atoms): 11 s on 4 vCPUs (Intel Xeon).", "r²SCAN single point (21 atoms, 20 k-points, spin-polarised): 33 s on 4 vCPUs (AMD EPYC).", "r²SCAN single point, 3 runs (21 atoms): from 7 s (81 k-points, light settings) to 13 s (192 k-points) on 16 vCPUs (AMD EPYC), summing to 32 s.", "r²SCAN relaxation (21 atoms, 81 k-points, 4 steps): 15 s on 16 vCPUs (AMD EPYC).", "r²SCAN single point with band energies (21 atoms, 84 k-points, bands at 90 k-points): 24 s on 16 vCPUs (AMD EPYC).", "Together these used 22 vCPU-minutes."]}}